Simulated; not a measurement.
{"formula": "Pu2O2BrCl", "space_group": "P4mm", "property": "effective masses", "method": {"name": "r²SCAN+rVV10 without spin–orbit coupling or phonons, as the bare bands' conductivity masses, averaged over each edge's carriers at 300 K", "program": "The DFT code and BoltzTraP2 26.3.1"}, "notes": ["A carrier's mass is the harmonic mean over directions.", "The distance to the next band is the least at one k-point, among the states within 0.1 eV of the edge.", "The masses are averaged over magnetic domains.", "The moments are held in their order, which a real crystal may have lost at 300 K. Another order, even of nearly the same energy, can halve or double a heavy mass.", "Values are capped at 50 mₑ. A heavier mass is only rough, and the interpolation's noise can make it far too light.", "In reality an actinide's 5f bands are much changed by spin–orbit coupling and by correlation, which are left out, so the figures for any edge that is made of them are only a rough guide.", "The remaining notes are on the crystal's structure and ground state.", "A partly filled 5f shell has several states in r²SCAN, and a calculation can end in one that is up to 0.1 eV per atom above the lowest, with another gap and another ranking of the magnetic orders.", "r²SCAN puts the filled 5f levels of plutonium too high and the empty ones too low, so the real gap may be much wider than r²SCAN's, as it was by 1.5 to 2 eV in our tests of three dioxides.", "The ground state's two gaps alone don't show whether spin–orbit coupling has inverted the bands.", "r²SCAN+rVV10 can choose the wrong magnetic order, or give one to a crystal that really has none."], "caution": "Some of these results are doubtful; see the notes after them.", "structure": {"cell": {"a": 3.991, "c": 7.178}, "sites": [["Pu", "1a", 0, 0, 0], ["Pu", "1b", 0.5, 0.5, 0.3375], ["O", "2c", 0.5, 0, 0.1716], ["Br", "1a", 0, 0, 0.5469], ["Cl", "1b", 0.5, 0.5, 0.8213]], "relaxed_in": "r²SCAN+rVV10", "starting_structure": "a calculated one from the Open Quantum Materials Database"}, "values": {"electron_mass_mₑ": 3.8, "electron_masses_by_direction_mₑ": {"in the ab plane": 2.7, "along c": 24}, "electron_density_of_states_mass_mₑ": 4.0, "effective_density_of_conduction_states_at_300_K_per_cm3": 2e+20, "distance_to_the_next_conduction_band_of_its_spin_eV": 0.19, "hole_mass_mₑ": 30, "hole_masses_by_direction_mₑ": {"in the ab plane": "over 50", "along c": 12}, "hole_density_of_states_mass_mₑ": 19, "effective_density_of_valence_states_at_300_K_per_cm3": 2.1e+21, "distance_to_the_next_valence_band_of_its_spin_eV": 0.2}, "ground_state": {"method": "r²SCAN+rVV10", "program": "dft", "energy_above_hull_meV_per_atom": 0, "magnetic_order": "antiferromagnetic"}, "notes_on_the_results": {"notes": ["Holes: 100 mₑ in the ab plane and 12.3 along c, with a harmonic mean of 29.7. Their density-of-states mass, with all bands and valleys, is 19.0 mₑ. At the edge's own wavevector, the next band of its spin lies 0.31 eV lower. Among the states within 0.1 eV of the edge, that vertical distance falls to about 0.20 eV.", "The gap of these bands, 0.30 eV, is well under HSE06's, 2.62, so their edges may be other states than the real ones, or have other shapes.", "The magnetic cell is twice as large as the crystal's primitive cell. That folds the bands, so the next band can be the same one, brought from another wavevector.", "The remaining notes are on the crystal's structure and ground state.", "The crystal's strongest bonds, judged by their lengths, formed layers before its relaxation, and now form a three-dimensional network.", "The ground state's moments on plutonium are the spins alone, without the orbital moments that spin–orbit coupling brings. The real moments on plutonium, and their order, may be quite different, or they may vanish.", "In its magnetic order, a distortion shifts atoms by up to 0.06 Å, which is averaged out in the structure that is given."], "on_the_method": {"known_error": "We have no test on magnets or on bands as narrow as its electrons' and holes', whose masses depend strongly on the functional, and whose real carriers often hop as small polarons."}}, "run_times": {"this_property": ["r²SCAN+rVV10 single point with band energies, 5 runs (12 atoms, 288 k-points, spin-polarised): from 5.2 min (bands at 102 k-points) to 8.1 min (bands at 320 k-points) on 16 vCPUs (Intel Xeon), summing to 32 min.", "BoltzTraP2, band interpolation and Boltzmann transport (12 atoms, 14 bands, 382 irreducible k-points): 9 s on 4 vCPUs (AMD EPYC).", "Together these used 8.6 vCPU-hours."]}}